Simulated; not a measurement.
{"material": "amorphous Ge₀.₉Zr₀.₁O₂ on monolayer MoS₂", "family": "amorphous insulators on monolayer channels", "design": {"channel": "MoS2", "host": "Ge", "guest": "Zr", "share": 0.1, "nitrogen": 0}, "what": "one periodic stack of amorphous Ge₀.₉Zr₀.₁O₂ and monolayer MoS₂, with two interfaces", "formula": "Mo12Zr4Ge37H8O86S24", "method": "A stack is periodic, with one perfect trigonal prismatic sheet of 12 formula units between the two faces of a film of the insulator. The film was melted and quenched alone by the learned potential PET-MAD, with every mass set to 25 u, and four hydrogens on each face, which extra anions balance (two H₂O in an oxide). Restraints kept it within 21 Å, the anions apart, and each hydrogen on an anion near its face. That potential, with D3's dispersion, laid the sheet on the film and set the stack's height. Then r²SCAN+rVV10 relaxed its atoms for up to about eight steps at Γ, and r²SCAN at one other k-point lined up the sheet and the film's middle by the potentials at their atoms. The insulator's edges are medians over 6 cells of the glass alone, which PET-MAD quenched and r²SCAN relaxed. They are from PBE0 with 1/ε∞ of exact exchange, in one snapshot of PET-MAD's zero-point and 300 K vibrations. The sheet is cut from the 2H crystal, as r²SCAN+rVV10 relaxes that. Its edges are the free sheet's in HSE06, each moved as spin–orbit coupling moves r²SCAN's. The code is our DFT code, but for the crystal, the spin–orbit shifts and the glass's ε∞, which are VASP's.", "check_against_measurements": {"summary": "This method failed its check, against 20 barriers for holes by photoemission on MoS₂ and WS₂ of one or more layers. A change of insulator was 1.31 eV off (root mean square), where 0.5 was allowed and predicting no change gives 1.28. The values were 1.0 eV off, and the worst, one each of TiO₂ and ZnO, 2.5 eV. Three changes of channel on silica were 0.95 eV off, against 0.57. Six conduction edges by internal photoemission were from 0.4 eV too low to 1.4 eV too high. These figures are from before hydrogen was tethered to the anions in the melt. The channel's gap, which the barrier for electrons subtracts, is unchecked, as are the density, the permittivity and the bonds.", "properties": {}}, "caveats": ["The barriers rest on the dipoles of the film's faces, which the potential and the assumed amount of hydrogen set, and the standard errors leave that out. The potential feels no long-range field, and nothing keeps a film unpolarised. So a stack's barriers are for the film's middle, between faces whose own can differ by 2 eV. An insulator that is grown on a sheet may meet it quite differently, and its screening of the sheet's gap isn't included.", "A stack has a gap if r²SCAN gives it over 0.3 eV at its one k-point. The others are averaged in, and the mean is unsound if they are the majority.", "By our own rule, a cell is partly crystallised if its cations' strongest Bragg peak is over half a perfect crystal's. Glassy ones have 0.15 to 0.4 of it, and some lie between.", "The hybrid's gaps of these glasses can miss those of real films by about 2 eV either way. Silica's is 9.9 eV against a measured 8.9 (Afanas'ev and Stesmans, 2000).", "The quick quench leaves defects in some films, such as molecules of water, or silicon with under four anions."], "this_stack": {"electron_barrier_ev": 0.973, "hole_barrier_ev": 3.462, "r2scan_gap_at_one_k_point_ev": 2.126}, "mean_of_all_stacks": {"electron_barrier_ev": 1.04, "hole_barrier_ev": 3.397, "percent_with_a_gap": 100.0}, "partly_crystallised": false, "strongest_bragg_peak_of_the_cations": 0.377, "closest_pair_across_without_hydrogen": {"atoms": "S–O", "angstrom": 2.89}, "hydrogens_on_no_anion": 0, "oxygens_with_two_or_more_hydrogens": 2, "quench_ps": 14.7, "structure_from_learned_potential": {"lattice_angstrom": [[11.0, 0.0, 0.0], [-5.5, 9.526, 0.0], [0.0, 0.0, 28.684]], "sites_fractional": [["Mo", 0.1536, 0.6612, 0.0559], ["S", 0.8204, 0.3284, 0.0015], ["S", 0.82, 0.3275, 0.1098], ["Mo", 0.3192, 0.9948, 0.0555], ["S", 0.9872, 0.662, 0.002], ["S", 0.9868, 0.6618, 0.1101], ["Mo", 0.1533, 0.1606, 0.0554], ["S", 0.8199, 0.8267, 0.0013], ["S", 0.8194, 0.8281, 0.1097], ["Mo", 0.3202, 0.4939, 0.0555], ["S", 0.9873, 0.1608, 0.0009], ["S", 0.9857, 0.1588, 0.1091], ["Mo", 0.4867, 0.8276, 0.055], ["S", 0.1538, 0.4946, 0.0014], ["S", 0.1533, 0.4937, 0.1095], ["Mo", 0.4861, 0.3282, 0.0559], ["S", 0.1525, 0.994, 0.0013], ["S", 0.1528, 0.9948, 0.1099], ["Mo", 0.6533, 0.661, 0.0555], ["S", 0.3203, 0.3277, 0.0014], ["S", 0.3191, 0.3275, 0.1098], ["Mo", 0.82, 0.9934, 0.055], ["S", 0.4866, 0.6604, 0.0011], ["S", 0.4865, 0.6616, 0.1095], ["Mo", 0.6535, 0.1612, 0.0555], ["S", 0.3185, 0.8274, 0.0015], ["S", 0.3217, 0.83, 0.1093], ["Mo", 0.8197, 0.4945, 0.0558], ["S", 0.4862, 0.162, 0.0018], ["S", 0.4869, 0.1616, 0.1099], ["Mo", 0.9863, 0.8282, 0.0558], ["S", 0.6529, 0.4941, 0.0017], ["S", 0.6532, 0.4951, 0.11], ["Mo", 0.9867, 0.3267, 0.0555], ["S", 0.6538, 0.995, 0.0011], ["S", 0.6534, 0.994, 0.1091], ["Zr", 0.6206, 0.4226, 0.7638], ["Ge", 0.9255, 0.9464, 0.2841], ["O", 0.3561, 0.1315, 0.4062], ["Ge", 0.3034, 0.6553, 0.7417], ["O", 0.3008, 0.5496, 0.6946], ["O", 0.2862, 0.037, 0.314], ["O", 0.7136, 0.6106, 0.6129], ["Zr", 0.125, 0.0464, 0.7493], ["O", 0.421, 0.7163, 0.4785], ["Ge", 0.3679, 0.3317, 0.5188], ["O", 0.6053, 0.7491, 0.6712], ["Ge", 0.1936, 0.3659, 0.6935], ["O", 0.5015, 0.5421, 0.7668], ["Ge", 0.3771, 0.9939, 0.4238], ["O", 0.6383, 0.1709, 0.9043], ["Ge", 0.8132, 0.5441, 0.4773], ["O", 0.8835, 0.1726, 0.3942], ["O", 0.7254, 0.3213, 0.753], ["O", 0.0472, 0.8456, 0.7626], ["O", 0.8511, 0.5135, 0.907], ["O", 0.877, 0.4644, 0.3605], ["O", 0.9332, 0.6775, 0.4416], ["O", 0.5061, 0.7137, 0.3471], ["Ge", 0.6921, 0.5181, 0.6636], ["Ge", 0.0932, 0.7595, 0.4148], ["O", 0.4501, 0.2681, 0.7914], ["O", 0.5258, 0.5311, 0.2911], ["O", 0.2827, 0.8836, 0.8189], ["O", 0.5979, 0.0801, 0.8132], ["O", 0.7473, 0.8227, 0.2908], ["O", 0.9924, 0.3089, 0.1979], ["Ge", 0.1317, 0.7674, 0.789], ["O", 0.6873, 0.0256, 0.7002], ["O", 0.2592, 0.2994, 0.6507], ["O", 0.7584, 0.6348, 0.5136], ["Zr", 0.981, 0.4565, 0.6422], ["O", 0.9946, 0.3848, 0.5813], ["O", 0.9548, 0.0456, 0.2332], ["Ge", 0.3756, 0.1051, 0.2617], ["Ge", 0.5451, 0.882, 0.3645], ["O", 0.7143, 0.0597, 0.2176], ["O", 0.3865, 0.2694, 0.2631], ["O", 0.6752, 0.9821, 0.6084], ["O", 0.723, 0.2224, 0.5517], ["Ge", 0.5847, 0.8949, 0.6591], ["Ge", 0.3844, 0.6254, 0.5323], ["O", 0.2898, 0.1492, 0.5318], ["Ge", 0.2712, 0.7798, 0.6107], ["O", 0.6458, 0.9998, 0.3206], ["Ge", 0.891, 0.1634, 0.2324], ["O", 0.4804, 0.7745, 0.7463], ["O", 0.7442, 0.848, 0.7615], ["O", 0.0018, 0.0739, 0.3288], ["O", 0.1291, 0.1957, 0.4326], ["O", 0.253, 0.547, 0.7924], ["O", 0.4095, 0.8558, 0.6517], ["Ge", 0.7268, 0.4726, 0.376], ["O", 0.7304, 0.6327, 0.3635], ["O", 0.0902, 0.3883, 0.3422], ["O", 0.2007, 0.6768, 0.1967], ["O", 0.0111, 0.8529, 0.2763], ["O", 0.8613, 0.1537, 0.7769], ["O", 0.4566, 0.9987, 0.5553], ["O", 0.0558, 0.4283, 0.4352], ["O", 0.1242, 0.6512, 0.6393], ["O", 0.0282, 0.3413, 0.6838], ["O", 0.1782, 0.7048, 0.739], ["Ge", 0.8669, 0.5062, 0.8462], ["Ge", 0.3024, 0.2541, 0.414], ["O", 0.2891, 0.9704, 0.2196], ["O", 0.67, 0.9543, 0.5152], ["O", 0.5115, 0.0259, 0.4621], ["Ge", 0.6324, 0.042, 0.559], ["O", 0.6387, 0.9, 0.416], ["Ge", 0.1408, 0.8676, 0.3148], ["Ge", 0.369, 0.2302, 0.6655], ["Ge", 0.3447, 0.0624, 0.5721], ["O", 0.4456, 0.8723, 0.9039], ["Ge", 0.0053, 0.2507, 0.4407], ["O", 0.9735, 0.0533, 0.7146], ["Ge", 0.6346, 0.6787, 0.3251], ["O", 0.4536, 0.8472, 0.2475], ["O", 0.1632, 0.098, 0.8158], ["O", 0.8379, 0.3334, 0.8415], ["O", 0.7103, 0.6099, 0.7162], ["Ge", 0.9601, 0.2069, 0.3382], ["Ge", 0.4558, 0.3634, 0.3158], ["O", 0.2233, 0.872, 0.4528], ["O", 0.2132, 0.8975, 0.5923], ["O", 0.3267, 0.3739, 0.8459], ["O", 0.0709, 0.8532, 0.3698], ["Ge", 0.0386, 0.4821, 0.3789], ["Zr", 0.4452, 0.0056, 0.8584], ["Ge", 0.6021, 0.7091, 0.7322], ["O", 0.8748, 0.2177, 0.2886], ["O", 0.4046, 0.9118, 0.3749], ["O", 0.8066, 0.4546, 0.6587], ["Ge", 0.8111, 0.0169, 0.7367], ["O", 0.4068, 0.3616, 0.4593], ["O", 0.6919, 0.4301, 0.4357], ["Ge", 0.281, 0.8103, 0.2371], ["O", 0.8988, 0.474, 0.5079], ["Ge", 0.7532, 0.2196, 0.7931], ["O", 0.5233, 0.4012, 0.551], ["O", 0.4282, 0.1805, 0.6174], ["O", 0.2755, 0.4803, 0.2269], ["O", 0.7358, 0.5223, 0.8182], ["O", 0.2904, 0.4386, 0.5292], ["O", 0.59, 0.3442, 0.342], ["O", 0.5304, 0.3717, 0.687], ["O", 0.2842, 0.0977, 0.7053], ["Ge", 0.594, 0.012, 0.2636], ["Ge", 0.5556, 0.8916, 0.4687], ["Ge", 0.3276, 0.2133, 0.8379], ["O", 0.0328, 0.6319, 0.8282], ["O", 0.2943, 0.6851, 0.5657], ["O", 0.5465, 0.6743, 0.5587], ["Ge", 0.3271, 0.4414, 0.7911], ["O", 0.1899, 0.7529, 0.2904], ["Ge", 0.8946, 0.3256, 0.5313], ["O", 0.3334, 0.3386, 0.3598], ["O", 0.5491, 0.1436, 0.2631], ["O", 0.9362, 0.2179, 0.497], ["O", 0.1526, 0.6601, 0.3847], ["O", 0.2255, 0.3065, 0.7481], ["Ge", 0.6357, 0.5812, 0.5586], ["O", 0.3804, 0.1415, 0.8811], ["H", 0.23, 0.6077, 0.2027], ["H", 0.3274, 0.4434, 0.211], ["H", 0.0842, 0.3664, 0.2125], ["H", 0.3239, 0.513, 0.2563], ["H", 0.6147, 0.2298, 0.9226], ["H", 0.7218, 0.2352, 0.886], ["H", 0.523, 0.8908, 0.9238], ["H", 0.8703, 0.6044, 0.9175]]}, "structure_after_r2scan": {"lattice_angstrom": [[11.0, 0.0, 0.0], [-5.5, 9.526, 0.0], [0.0, 0.0, 28.684]], "sites_fractional": [["Mo", 0.1398, 0.6693, 0.0564], ["S", 0.8067, 0.3365, 0.0021], ["S", 0.8057, 0.3348, 0.1106], ["Mo", 0.3056, 0.0029, 0.0555], ["S", 0.9733, 0.67, 0.0025], ["S", 0.9731, 0.6695, 0.1109], ["Mo", 0.139, 0.1684, 0.0557], ["S", 0.8061, 0.8351, 0.0014], ["S", 0.8051, 0.8355, 0.1105], ["Mo", 0.3058, 0.5025, 0.0556], ["S", 0.9723, 0.1688, 0.0012], ["S", 0.9718, 0.167, 0.1098], ["Mo", 0.4721, 0.836, 0.0555], ["S", 0.1388, 0.5025, 0.0015], ["S", 0.1394, 0.5017, 0.1103], ["Mo", 0.4733, 0.3361, 0.0559], ["S", 0.1383, 0.0019, 0.0012], ["S", 0.1398, 0.003, 0.1105], ["Mo", 0.6392, 0.6688, 0.0558], ["S", 0.3062, 0.3356, 0.0014], ["S", 0.3059, 0.3356, 0.11], ["Mo", 0.8053, 0.0015, 0.0556], ["S", 0.4726, 0.6691, 0.0011], ["S", 0.4724, 0.6695, 0.11], ["Mo", 0.6394, 0.169, 0.0559], ["S", 0.3043, 0.8351, 0.0014], ["S", 0.3069, 0.8385, 0.1098], ["Mo", 0.806, 0.5023, 0.0564], ["S", 0.4732, 0.1697, 0.0014], ["S", 0.4726, 0.1689, 0.1103], ["Mo", 0.9727, 0.8363, 0.0563], ["S", 0.6402, 0.5023, 0.0015], ["S", 0.639, 0.5025, 0.1106], ["Mo", 0.9726, 0.3353, 0.0561], ["S", 0.6395, 0.0027, 0.0012], ["S", 0.6386, 0.0016, 0.1099], ["Zr", 0.6292, 0.4291, 0.7647], ["Ge", 0.913, 0.9353, 0.2769], ["O", 0.3764, 0.1435, 0.4038], ["Ge", 0.3115, 0.6698, 0.7433], ["O", 0.3029, 0.5631, 0.6956], ["O", 0.2675, 0.0036, 0.3178], ["O", 0.657, 0.5888, 0.615], ["Zr", 0.1302, 0.0575, 0.7508], ["O", 0.397, 0.7326, 0.4905], ["Ge", 0.3648, 0.3283, 0.5186], ["O", 0.6053, 0.7502, 0.6737], ["Ge", 0.2003, 0.3801, 0.6917], ["O", 0.5075, 0.5478, 0.7668], ["Ge", 0.3822, 0.9928, 0.4156], ["O", 0.6492, 0.1867, 0.9047], ["Ge", 0.821, 0.5345, 0.4772], ["O", 0.8582, 0.1407, 0.4007], ["O", 0.7337, 0.329, 0.7514], ["O", 0.0523, 0.8576, 0.7648], ["O", 0.8548, 0.5166, 0.9065], ["O", 0.8653, 0.4507, 0.3716], ["O", 0.96, 0.6741, 0.4495], ["O", 0.5132, 0.7026, 0.3472], ["Ge", 0.6905, 0.5187, 0.6634], ["Ge", 0.0906, 0.7374, 0.4084], ["O", 0.4571, 0.2763, 0.7926], ["O", 0.5114, 0.5165, 0.2876], ["O", 0.2962, 0.912, 0.8182], ["O", 0.611, 0.0935, 0.8138], ["O", 0.734, 0.8056, 0.2781], ["O", 0.9732, 0.3154, 0.1996], ["Ge", 0.1439, 0.7867, 0.7912], ["O", 0.6976, 0.0346, 0.6988], ["O", 0.2757, 0.316, 0.6516], ["O", 0.8018, 0.6116, 0.5279], ["Zr", 0.9822, 0.4607, 0.6329], ["O", 0.0329, 0.4436, 0.5677], ["O", 0.9503, 0.0487, 0.2291], ["Ge", 0.3841, 0.0885, 0.2714], ["Ge", 0.5513, 0.8645, 0.3695], ["O", 0.6938, 0.0462, 0.217], ["O", 0.382, 0.2458, 0.2683], ["O", 0.6484, 0.9484, 0.6074], ["O", 0.7822, 0.2264, 0.5694], ["Ge", 0.5809, 0.8939, 0.6633], ["Ge", 0.3989, 0.6292, 0.5372], ["O", 0.285, 0.1484, 0.535], ["Ge", 0.2836, 0.7817, 0.617], ["O", 0.6808, 0.9969, 0.333], ["Ge", 0.8744, 0.1556, 0.2268], ["O", 0.4901, 0.7841, 0.7484], ["O", 0.7537, 0.8565, 0.7614], ["O", 0.9626, 0.044, 0.3266], ["O", 0.1109, 0.1526, 0.4257], ["O", 0.2612, 0.5593, 0.7933], ["O", 0.4086, 0.8675, 0.6614], ["Ge", 0.7236, 0.4801, 0.3768], ["O", 0.7412, 0.6367, 0.3532], ["O", 0.0345, 0.3392, 0.3387], ["O", 0.281, 0.6941, 0.1966], ["O", 0.0083, 0.8517, 0.2677], ["O", 0.8709, 0.1632, 0.7757], ["O", 0.4926, 0.0513, 0.5502], ["O", 0.0728, 0.4028, 0.4315], ["O", 0.1249, 0.6546, 0.6401], ["O", 0.0369, 0.3489, 0.6738], ["O", 0.1893, 0.7229, 0.7413], ["Ge", 0.8819, 0.52, 0.8464], ["Ge", 0.2905, 0.2385, 0.4118], ["O", 0.3257, 0.9677, 0.2249], ["O", 0.6778, 0.975, 0.5145], ["O", 0.5093, 0.0259, 0.4571], ["Ge", 0.6481, 0.0527, 0.563], ["O", 0.618, 0.8611, 0.4242], ["Ge", 0.1204, 0.8378, 0.3076], ["Ge", 0.3751, 0.237, 0.6678], ["Ge", 0.3578, 0.0727, 0.5727], ["O", 0.446, 0.881, 0.9025], ["Ge", 0.002, 0.2223, 0.4397], ["O", 0.9812, 0.0624, 0.7138], ["Ge", 0.632, 0.6703, 0.3171], ["O", 0.4744, 0.8552, 0.2718], ["O", 0.1687, 0.1129, 0.817], ["O", 0.8583, 0.3499, 0.8387], ["O", 0.7167, 0.6135, 0.7158], ["Ge", 0.8959, 0.1566, 0.3398], ["Ge", 0.449, 0.356, 0.3172], ["O", 0.2219, 0.8738, 0.4398], ["O", 0.2389, 0.8993, 0.5899], ["O", 0.3352, 0.3861, 0.8456], ["O", 0.0327, 0.7928, 0.3606], ["Ge", 0.0272, 0.4537, 0.3791], ["Zr", 0.4594, 0.0233, 0.8598], ["Ge", 0.6089, 0.7146, 0.7341], ["O", 0.8293, 0.1847, 0.285], ["O", 0.4168, 0.9061, 0.3699], ["O", 0.8113, 0.4678, 0.6501], ["Ge", 0.819, 0.0248, 0.7362], ["O", 0.3711, 0.352, 0.4585], ["O", 0.6829, 0.4706, 0.4365], ["Ge", 0.316, 0.8071, 0.2427], ["O", 0.86, 0.4034, 0.4883], ["Ge", 0.7654, 0.2319, 0.7926], ["O", 0.5352, 0.3917, 0.5397], ["O", 0.433, 0.1884, 0.6191], ["O", 0.2719, 0.4475, 0.2188], ["O", 0.75, 0.5323, 0.8173], ["O", 0.3026, 0.4423, 0.5373], ["O", 0.5859, 0.347, 0.3451], ["O", 0.5392, 0.3699, 0.6899], ["O", 0.2878, 0.1038, 0.7069], ["Ge", 0.6247, 0.0277, 0.275], ["Ge", 0.5458, 0.893, 0.4736], ["Ge", 0.3344, 0.2241, 0.8392], ["O", 0.0494, 0.6534, 0.8317], ["O", 0.349, 0.6898, 0.5853], ["O", 0.5765, 0.6733, 0.537], ["Ge", 0.3316, 0.4504, 0.7907], ["O", 0.1747, 0.7279, 0.2828], ["Ge", 0.9165, 0.3231, 0.5282], ["O", 0.3229, 0.3322, 0.3593], ["O", 0.5586, 0.141, 0.2835], ["O", 0.9612, 0.2097, 0.4993], ["O", 0.1507, 0.632, 0.3828], ["O", 0.2273, 0.3188, 0.7471], ["Ge", 0.6437, 0.5678, 0.555], ["O", 0.389, 0.155, 0.8825], ["H", 0.2826, 0.6082, 0.2052], ["H", 0.306, 0.4107, 0.1945], ["H", 0.0716, 0.36, 0.2092], ["H", 0.3335, 0.4642, 0.2452], ["H", 0.6337, 0.2517, 0.9228], ["H", 0.7399, 0.2429, 0.8894], ["H", 0.4963, 0.8402, 0.9166], ["H", 0.9155, 0.6039, 0.9224]]}, "definitions": "The barrier for holes is the channel's valence edge less the insulator's, and that for electrons is the insulator's conduction edge less the channel's. By our own rule, the glass's valence edge passes over one filled level for every 20 anions, which in oxides usually puts it 0.2 to 0.7 eV under the highest, and with nitrogen can put it further. Its conduction edge passes over up to as many empty levels that are spread over fewer than ten atoms.", "run_times": ["r²SCAN and HSE06 on the channel in our DFT code, 2 runs (3 to 12 atoms): 8 to 30 s each on 16 vCPUs (AMD EPYC, Intel Xeon).", "melt, quench and vibrations of the glass with PET-MAD, 6 runs (114 atoms): 2,086 to 2,244 s each on 4 vCPUs (AMD EPYC).", "r²SCAN relaxation of the glass in our DFT code, 6 runs (114 atoms): 181 to 609 s each on 16 vCPUs (AMD EPYC, Intel Xeon).", "levels of the glass in our DFT code, once with HSE06 and twice with dielectric-dependent PBE0, 6 runs (114 atoms): 412 to 1,887 s each on 16 vCPUs (AMD EPYC, Intel Xeon).", "melt and quench of the film with PET-MAD, 16 runs (135 atoms): 2,010 to 2,545 s each on 4 vCPUs (AMD EPYC).", "relaxation of the sheet on the film with PET-MAD and D3, 16 runs (171 atoms): 427 to 682 s each on 4 vCPUs (AMD EPYC).", "r²SCAN+rVV10 relaxation of the stack in our DFT code, 16 runs (171 atoms): 68 to 166 s each on 16 vCPUs (AMD EPYC, Intel Xeon)."]}